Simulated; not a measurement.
{"formula": "SrAu2InGa", "space_group": "P4/nmm", "property": "plasma frequency and Fermi velocity", "method": {"name": "r²SCAN", "program": "The DFT code and BoltzTraP2 26.3.1", "known_error": "In our tests on 28 metals, its plasma frequencies missed the measured ones by 13% in the median and were mostly too high, most of all in the magnets Fe and FeSn, at 1.7 and 2.6 times the measured."}, "notes": ["BoltzTraP2 interpolated the bands from 594 irreducible k-points. The sums over the Fermi surface are at 300 K, without spin–orbit coupling. The plasma frequency is Drude's, unscreened. All electrons are taken to have one mean free path λ, which isn't calculated. Correlations that make electrons heavier are left out."], "values": {"plasma_frequency_eV": 5.07, "rms_fermi_velocity_1e5_m_per_s": 7.38, "resistivity_times_mean_free_path_1e-16_ohm_m2": 14.5, "lowest_plasma_frequency_eV": 3.29, "highest_plasma_frequency_eV": 5.75, "resistivity_times_mean_free_path_along_best_axis_1e-16_ohm_m2": 11.1, "resistivity_times_mean_free_path_along_worst_axis_1e-16_ohm_m2": 37.5}, "structure": {"origin_choice": 2, "cell": {"a": 4.649, "c": 10.787}, "sites": [["Sr", "2c", 0.25, 0.25, 0.2594], ["Au", "2a", 0.75, 0.25, 0], ["Au", "2c", 0.25, 0.25, 0.6115], ["In", "2c", 0.25, 0.25, 0.8648], ["Ga", "2b", 0.75, 0.25, 0.5]], "relaxed_in": "r²SCAN", "starting_structure": "a calculated one from the Open Quantum Materials Database"}, "ground_state": {"method": "r²SCAN", "program": "dft", "energy_above_hull_meV_per_atom": 38, "magnetic_order": "none"}, "notes_on_the_results": {"notes": ["The plasma frequency is 5.75 eV in the ab plane and 3.29 along c, with a root mean square of 5.07. On their own k-mesh, these sums have 0.42 states per eV and atom at the Fermi level.", "The resistivity times λ is 11.1 × 10⁻¹⁶ Ω m² in the ab plane and 37.5 along c, with a harmonic mean of 14.5."]}, "run_times": {"this_property": ["r²SCAN single point with band energies (10 atoms, 196 k-points, bands at 40 k-points): 22 s on 4 vCPUs (Intel Xeon).", "r²SCAN single point with band energies, 6 runs (10 atoms, 196 k-points): from 9 s to 27 s (both of those: bands at 320 k-points) on 16 vCPUs, summing to 1.7 min.", "BoltzTraP2, band interpolation and Boltzmann transport, 4 runs (10 atoms): from 8 s (7 bands, 40 irreducible k-points) to 12 s (8 bands, 594 irreducible k-points) on 4 vCPUs (AMD EPYC), summing to 38 s.", "Together these used 32 vCPU-minutes."]}}